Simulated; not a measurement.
{"material": "ZrSSe on MoSi₂N₄", "family": "stacked monolayers of unlike semiconductors", "design": {"first": "MoSi2N4", "second": "ZrSSe"}, "what": "The band offsets of one monolayer on another. The barrier for an electron is the second sheet's conduction edge less the first's, and for a hole the first's valence edge less the second's. Where a sheet's two faces are of different elements, the one named last faces the other sheet. A polar sheet's free structure may be given either way up. No sheet's stability was tested. Structures are Cartesian, in Å.", "method": "Each free sheet is relaxed in r²SCAN+rVV10 within its structure type, after a rough relaxation in PBEsol. Its band edges against the vacuum are HSE06's, with r²SCAN's shift by spin–orbit coupling. A slightly strained common cell, relaxed in r²SCAN+rVV10, adds the dipole that joining makes. It stands for a twisted or incommensurate stack, on which the spacing and binding depend. The sheets' mixing of states and screening of each other are left out, as are excitons, and an alloy is one ordered cell. All is in VASP, without spin polarisation.", "check_against_measurements": {"summary": "No barrier for electrons was scored against a measurement in this family. Five between dichalcogenides of Mo, W or Pt were missed by 0.07 eV on average (Baranowski 2017, Li 2021, Catanzaro 2023, Zhao 2024, Zhang 2025). The one that was found for another sheet, from MoS₂ into BN, is converted from two measurements for holes that disagree (Xing 2020, Huberich 2026), and the calculation is 1.3 eV under their mean. The barrier for holes failed its check, mostly through doubtful measurements that it missed by up to 2.8 eV, as from WSe₂ into SnS₂ (Zribi 2019). It was 0.4 to 0.5 eV too small into BN from three dichalcogenides (Ulstrup 2019, Sushko 2020, Magorrian 2022), and 0.4 too large from MoSe₂ into PbI₂ (Xiao 2020). From WS₂ into GaS it is 0.97 eV, against 0.58 for stoichiometric GaS and 0.92 for a sulphur-poor film (Lu 2021). The least change below is a guess from those misses. No binding energy was checked.", "properties": {"barrier for electrons": {"bar": "unchecked", "least_change_taken_as_resolved": "0.6 eV"}}, "failed": {"barrier for holes": "an error in a change of 1.12 eV, against a bar of 0.35 and 1.07 for predicting no change, mostly through three doubtful measurements among nine"}}, "caution": "Some of these results are doubtful; see the notes after them.", "first": {"name": "MoSi2N4", "formula": "MoSi2N4", "structure_type": "seven planes, like MoSi₂N₄", "edges_against_the_facing_vacuum_eV": {"r2SCAN": {"valence": -5.444, "conduction": -3.516}, "HSE06": {"valence": -5.892, "conduction": -3.493}, "HSE06_with_spin_orbit_shift": {"valence": -5.893, "conduction": -3.497}}, "edges_in_this_cell's_zone": ["Γ", "K"], "gap_eV": 2.396, "least_direct_gap_eV": 2.538, "vacuum_rise_from_far_to_facing_side_eV": -0.0, "before_relaxing": {"symbols": ["N", "Si", "N", "Mo", "N", "Si", "N"], "cell": [[2.9484, 0.0, 0.0], [-1.4742, 2.553389, 0.0], [0.0, 0.0, 21.283563]], "positions": [[1.4742, 0.85113, 7.0], [0.0, 1.70226, 7.643982], [0.0, 1.70226, 9.463982], [0.0, 0.0, 10.641782], [0.0, 1.70226, 11.819581], [0.0, 1.70226, 13.639581], [1.4742, 0.85113, 14.283563]]}, "relaxed": {"symbols": ["N", "Si", "N", "Mo", "N", "Si", "N"], "cell": [[2.891217, 0.0, 0.0], [-1.445609, 2.503867, 0.0], [0.0, 0.0, 20.957404]], "positions": [[1.445609, 0.834622, 7.0], [0.0, 1.669245, 7.495911], [0.0, 1.669245, 9.231317], [0.0, -0.0, 10.478702], [0.0, 1.669245, 11.726088], [0.0, 1.669245, 13.461494], [1.445609, 0.834622, 13.957404]]}}, "second": {"name": "ZrSSe", "formula": "ZrSeS", "structure_type": "octahedra, like CdI₂", "edges_against_the_facing_vacuum_eV": {"r2SCAN": {"valence": -6.253, "conduction": -5.174}, "HSE06": {"valence": -6.505, "conduction": -5.016}, "HSE06_with_spin_orbit_shift": {"valence": -6.389, "conduction": -5.012}}, "edges_in_this_cell's_zone": ["Γ", "M"], "gap_eV": 1.376, "least_direct_gap_eV": 1.981, "vacuum_rise_from_far_to_facing_side_eV": 0.084, "before_relaxing": {"symbols": ["S", "Zr", "Se"], "cell": [[3.6751, 0.0, 0.0], [-1.83755, 3.18273, 0.0], [0.0, 0.0, 17.151943]], "positions": [[-0.0, 2.12182, 7.0], [0.0, 0.0, 8.450097], [1.83755, 1.06091, 10.151943]]}, "relaxed": {"symbols": ["S", "Zr", "Se"], "cell": [[3.73564, 0.0, 0.0], [-1.86782, 3.235159, 0.0], [0.0, 0.0, 17.006284]], "positions": [[-0.0, 2.156773, 7.0], [-0.0, 0.0, 8.38677], [1.86782, 1.078386, 10.006284]]}}, "alignment": "type II, with electrons in ZrSSe and holes in MoSi₂N₄, 1.01 eV apart", "barriers_from_first_into_second_eV": {"electron": -1.382, "hole": 0.362}, "stack": {"principal_strains": [[-0.0116, -0.0116], [0.012, 0.012]], "spacing_A": 3.38, "rigid_binding_meV_per_A2": 16.57, "rise_of_second_sheet_by_the_dipole_eV": 0.133, "before_relaxing": {"symbols": ["N", "Si", "N", "Mo", "N", "Si", "N", "N", "Si", "N", "Mo", "N", "Si", "N", "N", "Si", "N", "Mo", "N", "Si", "N", "N", "Si", "N", "Mo", "N", "Si", "N", "N", "Si", "N", "Mo", "N", "Si", "N", "N", "Si", "N", "Mo", "N", "Si", "N", "N", "Si", "N", "Mo", "N", "Si", "N", "S", "Zr", "Se", "S", "Zr", "Se", "S", "Zr", "Se", "S", "Zr", "Se"], "cell": [[7.560885, 0.0, 0.0], [-3.780442, 6.547919, 0.0], [0.0, 0.0, 27.095688]], "positions": [[3.780443, 2.18264, 7.0], [3.240379, 0.623612, 7.495911], [3.240379, 0.623612, 9.231317], [4.860569, 0.935417, 10.478702], [3.240379, 0.623612, 11.726088], [3.240379, 0.623612, 13.461494], [3.780443, 2.18264, 13.957404], [3.24038, 4.988891, 7.0], [2.700316, 3.429863, 7.495911], [2.700316, 3.429863, 9.231317], [4.320506, 3.741668, 10.478702], [2.700316, 3.429863, 11.726088], [2.700316, 3.429863, 13.461494], [3.24038, 4.988891, 13.957404], [1.080127, 3.118057, 7.0], [0.540063, 1.559029, 7.495911], [0.540063, 1.559029, 9.231317], [2.160253, 1.870834, 10.478702], [0.540063, 1.559029, 11.726088], [0.540063, 1.559029, 13.461494], [1.080127, 3.118057, 13.957404], [6.480758, 1.247223, 7.0], [2.160253, 6.236113, 7.495911], [2.160253, 6.236113, 9.231317], [0.0, 0.0, 10.478702], [2.160253, 6.236113, 11.726088], [2.160253, 6.236113, 13.461494], [6.480758, 1.247223, 13.957404], [0.540064, 5.924308, 7.0], [-0.0, 4.36528, 7.495911], [-0.0, 4.36528, 9.231317], [1.62019, 4.677085, 10.478702], [-0.0, 4.36528, 11.726088], [-0.0, 4.36528, 13.461494], [0.540064, 5.924308, 13.957404], [-1.620189, 4.053474, 7.0], [5.400632, 2.494446, 7.495911], [5.400632, 2.494446, 9.231317], [-0.540063, 2.806251, 10.478702], [5.400632, 2.494446, 11.726088], [5.400632, 2.494446, 13.461494], [-1.620189, 4.053474, 13.957404], [1.62019, 0.311806, 7.0], [-2.700316, 5.300696, 7.495911], [-2.700316, 5.300696, 9.231317], [-1.080126, 5.612502, 10.478702], [-2.700316, 5.300696, 11.726088], [-2.700316, 5.300696, 13.461494], [1.62019, 0.311806, 13.957404], [0.31, 2.352639, 20.095688], [-1.580221, 3.443959, 18.708918], [5.980663, 1.26132, 17.089404], [4.090443, 2.352639, 20.095688], [2.200221, 3.443959, 18.708918], [2.200221, 1.26132, 17.089404], [-1.58022, 5.626599, 20.095688], [0.31, 0.17, 18.708918], [4.090442, 4.535279, 17.089404], [2.200222, 5.626599, 20.095688], [4.090442, 0.17, 18.708918], [0.31, 4.535279, 17.089404]]}, "relaxed": {"symbols": ["N", "Si", "N", "Mo", "N", "Si", "N", "N", "Si", "N", "Mo", "N", "Si", "N", "N", "Si", "N", "Mo", "N", "Si", "N", "N", "Si", "N", "Mo", "N", "Si", "N", "N", "Si", "N", "Mo", "N", "Si", "N", "N", "Si", "N", "Mo", "N", "Si", "N", "N", "Si", "N", "Mo", "N", "Si", "N", "S", "Zr", "Se", "S", "Zr", "Se", "S", "Zr", "Se", "S", "Zr", "Se"], "cell": [[7.560885, 0.0, 0.0], [-3.780442, 6.547919, 0.0], [0.0, 0.0, 27.330205]], "positions": [[3.780571, 2.182524, 7.0], [3.240866, 0.623193, 7.508293], [3.240937, 0.623237, 9.239935], [4.860713, 0.935674, 10.494878], [3.240592, 0.623921, 11.751234], [3.240749, 0.623832, 13.483384], [3.781309, 2.183143, 13.992312], [3.240271, 4.988924, 7.000087], [2.699979, 3.429641, 7.508307], [2.700084, 3.4296, 9.239881], [4.320405, 3.741644, 10.494962], [2.700304, 3.429445, 11.751046], [2.699907, 3.429633, 13.482996], [3.238232, 4.990167, 13.985408], [1.080216, 3.117813, 7.000373], [0.540305, 1.559063, 7.50821], [0.540195, 1.558737, 9.239586], [2.160678, 1.87064, 10.494739], [0.541343, 1.558995, 11.749226], [0.541425, 1.558361, 13.480051], [1.080892, 3.116779, 13.991347], [6.481118, 1.24725, 7.00006], [2.16023, 6.236103, 7.50819], [2.160602, 6.236152, 9.239516], [0.000244, -0.000116, 10.494703], [2.160038, 6.236278, 11.748772], [2.160131, 6.236881, 13.479304], [6.483057, 1.247211, 13.980681], [0.540323, 5.924211, 7.000305], [0.000124, 4.36521, 7.507983], [9.5e-05, 4.365279, 9.239854], [1.620078, 4.676926, 10.495143], [0.000279, 4.365254, 11.752247], [0.000388, 4.365412, 13.48535], [0.540649, 5.926259, 13.989872], [-1.620159, 4.053493, 7.000317], [5.400889, 2.494859, 7.508318], [5.400821, 2.494895, 9.239973], [-0.539767, 2.806464, 10.495273], [5.40052, 2.49503, 11.750497], [5.40117, 2.495336, 13.48221], [-1.620121, 4.053017, 13.992347], [1.620298, 0.311425, 7.000035], [-2.700138, 5.300465, 7.508266], [-2.700279, 5.300781, 9.239688], [-1.079879, 5.612291, 10.495617], [-2.70045, 5.299993, 11.750441], [-2.700976, 5.299813, 13.482085], [1.619306, 0.309725, 13.986945], [0.31, 2.35303, 20.329459], [-1.581117, 3.443447, 18.966408], [5.977801, 1.260952, 17.371237], [4.089149, 2.353414, 20.330205], [2.199837, 3.444026, 18.964851], [2.200442, 1.263315, 17.367111], [-1.581301, 5.627247, 20.329761], [0.309056, 0.169707, 18.965007], [4.092372, 4.534098, 17.368172], [2.199248, 5.627017, 20.329255], [4.089272, 0.170594, 18.965597], [0.309074, 4.534594, 17.366711]]}}, "notes_on_the_results": {"warnings": ["One barrier is too near zero for this method to settle the type of alignment."]}, "run_times": ["r²SCAN+rVV10 relaxation of a free sheet in VASP, on 11×11 k-points (7 atoms): 274 s on 16 vCPUs (AMD EPYC).", "r²SCAN and HSE06 bands of a free sheet in VASP, on 18×18 k-points (7 atoms): 652 s on 16 vCPUs (AMD EPYC).", "r²SCAN bands of a free sheet with spin–orbit coupling in VASP, on 36×36 k-points (7 atoms): 865 s on 16 vCPUs (AMD EPYC).", "r²SCAN+rVV10 relaxation of a free sheet in VASP, on 9×9 k-points (3 atoms): 398 s on 16 vCPUs (AMD EPYC).", "r²SCAN and HSE06 bands of a free sheet in VASP, on 12×12 k-points (3 atoms): 125 s on 16 vCPUs (Intel Xeon).", "r²SCAN bands of a free sheet with spin–orbit coupling in VASP, on 24×24 k-points (3 atoms): 272 s on 16 vCPUs (AMD EPYC).", "r²SCAN+rVV10 search for the stack's spacing in VASP, on 3×3 k-points (61 atoms): 1,345 s on 16 vCPUs (AMD EPYC).", "r²SCAN+rVV10 relaxation of the stack in VASP, on 3×3 k-points (61 atoms): 1,530 s on 16 vCPUs (AMD EPYC).", "r²SCAN+rVV10 energy and dipole of the stack in VASP, on 3×3 k-points (61 atoms): 713 s on 16 vCPUs (AMD EPYC).", "r²SCAN+rVV10 energy and dipole of the stack's lower sheet in VASP, on 3×3 k-points (49 atoms): 396 s on 16 vCPUs (AMD EPYC).", "r²SCAN+rVV10 energy and dipole of the stack's upper sheet in VASP, on 3×3 k-points (12 atoms): 218 s on 16 vCPUs (AMD EPYC)."]}